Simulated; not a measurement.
{"fragment": "BBB", "formula": "B3", "face": "Ir(111)", "about": "Part of a survey of atoms and small clusters of C, B, Si and P, some with N or O, which a precursor or co-reactant might leave in the thermal atomic layer deposition of Ir on itself. The slab was cut from the crystal at rev-vdW-DF2's lattice (a = 3.859 Å), and is 11.1 Å thick, with its lowest 67% of atoms held. In rev-vdW-DF2's tests of this slab with Cl, CO and an adatom, a finer k-mesh than the energies' moved an energy of adsorption by up to 0.02 eV (1.0%), a wider cell (where the site was the same) by 0.05 eV (2.3%), and more held layers by 0.06 eV (2.9%), where the percentages are of those energies' mean size.", "method": "Plane-wave PAW DFT. rev-vdW-DF2 made the structures and vibrations, from starts that learned potentials proposed, and r²SCAN+rVV10, optB88-vdW and RPBE are single points on those structures. optB88-vdW is close kin to rev-vdW-DF2, so their agreement shows little, and RPBE has no dispersion, so it binds large fragments too weakly. A star marks what is adsorbed. Each fragment is alone in its cell on a clean face, where a film that grows is crowded and rough. Energies are electronic, with no zero-point energy unless they say so. The slab is Ir96, with its lowest 64 atoms held, in a cell of 1.03 nm² by 25 Å, with a dipole correction. Its k-mesh is 2×2 shifted for structures and 3×3 shifted for energies, which are extrapolated from a Gaussian smearing of 0.2 eV. Each energy had a search for lower electronic states. rev-vdW-DF2's also tested for a magnet, and the other methods have spin only where it found one. Free molecules and solids were relaxed in rev-vdW-DF2 too, in cells and meshes of their own, and each method has one cutoff for them and the slab. Atoms count as bonded within 1.22 times the sum of their covalent radii plus 0.1 Å, and hollows of different stacking aren't told apart. Wavenumbers are with the slab held still, so by the reduced mass the stretch of a bond to one of its atoms is too low, by up to about half where that atom is much the lighter.", "search": "The learned potential PET-MAD relaxed 112 starts, which were made by docking it at random sites. It then tried 64 changes to the lowest. Another learned potential relaxed 144 more starts. DFT relaxed 2 of the proposed structures.", "known_errors": ["Against 9 binding energies of H, O and small molecules on Ru, Rh and Ir, derived from measurements, the mean absolute error was 0.33 eV (29% of the mean size) in rev-vdW-DF2, 0.49 (43%) in r²SCAN+rVV10, 0.33 (29%) in optB88-vdW and 0.29 (25%) in RPBE. In rev-vdW-DF2, all of them were too strong. RPBE's error is mostly that of NH₃ and two alkanes, which it binds too weakly or not at all. In rev-vdW-DF2, 7 differences between them of over 0.2 eV (0.61 on average) were 25% off, and 100% had the right sign. So rev-vdW-DF2 missed our pass mark (0.2 eV and 25%, with differences under 50% off and 85% right in sign). Trends between faces are barely tested. No measured case had a halogen, a precursor or a large ligand, or was on Mo or a compound.", "No measured case had B, Si, P, a bare cluster or a C–C scission, and the error in an energy of formation grows with each atom.", "A random 75 early fragments were searched again, about three times as hard and from another seed. In rev-vdW-DF2 that found a state over 0.1 eV lower (3% of a mean formation energy) in 6 of them, by at most 0.8 eV. The larger ones among them had had about 50 to 65 starts on PET-MAD, where later ones have 112."], "first_starts_that_became_something_else_on_PET-MAD": {"B2* + B*": 2}, "formation_energy_eV": {"reaction": "3 BH3(g) → BBB* + 4.5 H2(g)", "rev-vdW-DF2": -4.16, "r²SCAN+rVV10": -4.54, "optB88-vdW": -3.63, "RPBE": -3.35, "range": "1.19 eV, 30% of their mean size (0.91 eV without RPBE)", "signs": "agree"}, "formation_energy_per_atom_eV": {"rev-vdW-DF2": -1.39, "r²SCAN+rVV10": -1.51, "optB88-vdW": -1.21, "RPBE": -1.12}, "in_rev-vdW-DF2": {"bonded": "B to 3 Ir (×3)", "bonds_to_the_slab_Å": {"B1–Ir(s)": [2.0, 2.09, 2.18], "B2–Ir(s)": [2.19, 2.19, 2.2], "B3–Ir(s)": [2.0, 2.09, 2.18]}, "own_bonds_Å": {"B1–B2": 1.69, "B2–B3": 1.69}, "bader_charge_e": 0.48, "bader_charges_e": {"B1": 0.2, "B2": 0.07, "B3": 0.2}, "work_function_eV": {"clean": 5.75, "with_it": 5.64}, "d_band_centre_of_the_bonded_atoms_when_clean_eV": -2.13, "largest_move_of_a_slab_atom_Å": 0.15, "wavenumbers_cm-1": "333 336 400 401 446 566 568 796 924", "poses_and_their_eV_above_it_on_the_structures_mesh": [["B to 3 Ir (×3)", 0.0], ["B to 3 Ir (×3)", 0.22]], "structure_Å": "B1 0.00 0.00 1.37; B2 1.40 0.93 1.52; B3 1.51 2.61 1.37; Ir(s) -1.39 -0.69 0.10; Ir(s) 1.49 -0.73 0.10; Ir(s) -0.06 1.77 0.09; Ir(s) 2.88 1.68 0.10; Ir(s) 1.40 4.15 0.10"}, "run_times": ["a search for a fragment's poses with the learned potential PET-MAD (99 atoms): 343 s on 16 vCPUs (Intel Xeon).", "relaxations with a learned potential, and not DFT (99 atoms): 19 s on one shared H100.", "rev-vdW-DF2 relaxation of a slab, 3 runs (96 to 99 atoms): 58 to 196 s each on 16 vCPUs (AMD EPYC).", "rev-vdW-DF2 single point on a slab, with a search for lower electronic states, 3 runs (96 to 99 atoms): 31 to 459 s each on 16 vCPUs (AMD EPYC).", "r²SCAN+rVV10 single point on a slab, with a search for lower electronic states, 2 runs (96 to 99 atoms): 200 to 214 s each on 16 vCPUs (AMD EPYC).", "optB88-vdW single point on a slab, with a search for lower electronic states, 2 runs (96 to 99 atoms): 49 to 146 s each on 16 vCPUs (AMD EPYC, Intel Xeon).", "RPBE single point on a slab, with a search for lower electronic states, 2 runs (96 to 99 atoms): 59 to 125 s each on 16 vCPUs (AMD EPYC, Intel Xeon).", "rev-vdW-DF2 force constants of an adsorbate by finite differences in the DFT code (99 atoms): 436 s on 16 vCPUs (AMD EPYC)."]}